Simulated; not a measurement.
{"formula": "NaAgFeBr5", "space_group": "C2/c", "property": "magnetic ground state among collinear orders", "method": {"name": "r²SCAN+U+rVV10 (U = 2.5 eV on Fe)", "program": "dft", "known_error": "On oxides and halides with a U in our tests, it told rightly whether a magnet has a net moment or is an antiferromagnet in 158 of 184, missed measured ordered moments by 0.3 μB on average, and gave an order to 10 of 11 that really have none. Its competing phases and elements may have used any of our builds. Put on one zero, their energies agreed within 0.13 meV per atom in nine of ten, but about one magnetic run in fifty ended in another state."}, "notes": ["The moments are spins alone, and a site's is that within a sphere whose radius is about 0.4 of its atom's shortest bond.", "A label such as Br2 counts that element's sites, in the structure's order.", "In our tests on five chlorides and bromides, the gap in r²SCAN with a U was up to 1.5 eV too narrow."], "caution": "Some of these results are doubtful; see the notes after them.", "values": {"magnetic_order": "antiferromagnetic", "kind_of_order_is_decided_in_this_method": true, "net_moment_μB_per_formula_unit": 0.0, "site_moments_μB": {"Ag": [0.05, -0.05, 0.0], "Fe": [3.85, -3.85], "Br2": [0.12, -0.12], "Br3": [0.12, -0.12]}, "list_of_orders": [{"order": "the ground state's order (spins opposed in none of the Fe–Fe pairs at 5.60 Å and half at 6.05 Å)", "energy_meV_per_magnetic_atom": -6.4}, {"order": "spins opposed in all of the Fe–Fe pairs at 5.60 Å and none at 6.05 Å", "energy_meV_per_magnetic_atom": -6.1}, {"order": "spins opposed in half of the Fe–Fe pairs at 5.60 Å and half at 6.05 Å", "energy_meV_per_magnetic_atom": -5.1}, {"order": "spins opposed in none of the Fe–Fe pairs at 5.60 Å and all at 6.05 Å", "energy_meV_per_magnetic_atom": -4.0}, {"order": "parallel spins", "energy_meV_per_magnetic_atom": 0}]}, "structure": {"cell": {"a": 9.465, "b": 11.684, "c": 9.322, "beta": 112.19}, "sites": [["Na", "4e", 0, 0.3395, 0.25], ["Ag", "4a", 0, 0, 0], ["Fe", "4e", 0, 0.6654, 0.25], ["Br", "4e", 0, 0.0966, 0.25], ["Br", "8f", 0.1386, 0.2211, 0.6406], ["Br", "8f", 0.1671, 0.4545, 0.9456]], "relaxed_in": "r²SCAN+U+rVV10 (U = 2.5 eV on Fe)", "starting_structure": "a calculated one from the Alexandria database"}, "ground_state": {"method": "r²SCAN+U+rVV10", "program": "dft", "energy_above_hull_meV_per_atom": 60}, "notes_on_the_results": {"notes": ["By their coarse meshes of k-points, the list's energies can be several meV off.", "Spins are parallel out to 5.60 Å, and opposed in half of the Fe–Fe pairs at 6.05 Å and in half at 7.52 Å. The spins form (1 1 −1) layers 1.1 to 5.4 Å apart, two up and two down.", "This is the lowest state found from ten collinear starts. The list's distances and energies, per Fe, are from rougher runs with fewer k-points, on the structure relaxed from parallel spins. With the full k-points, and relaxed only where that promised a gain, this state lies 6.4 meV per Fe below parallel spins. Relaxing this order promised next to no gain, so its structure is the one to which the parallel start relaxed. The list leaves out further states, from −3.9 up."]}}